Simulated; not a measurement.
{"formula": "K2PbHgF8", "space_group": "P2/m", "property": "refractive index and optical absorption", "method": {"name": "r²SCAN by independent particles, moved to HSE06's gap, without excitons, local fields, phonons or spin–orbit coupling", "program": "dft", "known_error": "In our tests on 54 crystals with direct gaps over 1.2 eV, it missed the refractive index measured below the gap by 3% on average, while Abbe numbers were about a quarter too high, and absorption near the edge was often only half the measured."}, "notes": ["If p, d or f levels of Pb and Hg form a band edge, spin–orbit coupling mixes them, which can brighten a weak or forbidden transition, though not one that parity forbids, and can shrink the spread between polarisations.", "The onsets rest on HSE06's gap, which is too narrow in such halides, and leave out excitons, which lower a real edge and so take back part of that error. In our tests on five, that gap lay from 1.5 eV under the measured edge of absorption to 0.3 above it.", "The remaining notes are on the crystal's structure and ground state.", "The gap of a halide in r²SCAN is typically 25 to 35% too narrow, by our tests."], "caution": "Some of these results are doubtful; see the notes after them.", "values": {"refractive_index_at_long_wavelengths": 1.53, "electronic_permittivity": 2.35, "refractive_index_at_589_nm": 1.55, "refractive_index_at_589_nm_by_polarisation": {"at 40° from c": 1.5, "along b": 1.56, "at 47° from a": 1.59}, "birefringence_at_long_wavelengths": 0.085, "birefringence_at_589_nm": 0.09, "abbe_number": 41, "onset_of_direct_absorption_at_1_per_μm_eV": 4.69, "onset_above_band_gap_eV": 0.22, "onset_of_direct_absorption_at_10_per_μm_eV": 5.77, "direct_absorption_at_589_nm_per_μm": 0, "efficiency_of_an_ideal_solar_cell_0.5_μm_thick_by_direct_absorption_percent": 0.0}, "structure": {"cell": {"a": 4.442, "b": 7.923, "c": 5.946, "beta": 97.37}, "sites": [["K", "2i", 0, 0.2437, 0], ["Pb", "1g", 0.5, 0, 0.5], ["Hg", "1h", 0.5, 0.5, 0.5], ["F", "2m", 0.0841, 0, 0.298], ["F", "2n", 0.1224, 0.5, 0.2762], ["F", "4o", 0.4242, 0.2018, 0.7166]], "relaxed_in": "r²SCAN", "starting_structure": "a calculated one from the Alexandria database"}, "ground_state": {"method": "r²SCAN", "program": "dft", "energy_above_hull_meV_per_atom": 23, "magnetic_order": "none"}, "notes_on_the_results": {"notes": ["Every transition is moved up by 1.18 eV, which makes the least direct gap 4.64 eV, as in HSE06. The band gap in HSE06 is 4.46 eV, and without phonons nothing is absorbed between the two.", "The transition across r²SCAN's least direct gap, at Γ, is forbidden or nearly so: its Kane energy 2|p|²/m is under 0.01 eV. The first transition at that point whose mean Kane energy is 1 eV or more lies 2.98 eV higher.", "Some polarisation reaches 1 per μm at 4.66 eV, and at 5.48 eV all of them do, a spread of 0.82 eV. The first polarisation lies along b and the last at 20° from c, 90° apart.", "Up to 12 eV, the mean ε₂, smoothed by 0.1 eV, has peaks of 1.0 at 6.0 eV, 0.90 at 7.0 eV and 2.8 at 8.2 eV.", "Spin–orbit coupling, which is left out, narrows the least direct gap by 0.09 eV, and may move the onsets by as much."]}, "run_times": {"this_property": ["HSE06 single point with band energies (12 atoms, 45 k-points, bands at 8 k-points): 16 s on 16 vCPUs (Intel Xeon).", "r²SCAN single point with independent-particle optics (12 atoms, 84 k-points, 96 bands, k·p interpolation between the k-points): 44 s on 4 vCPUs (Intel Xeon).", "r²SCAN single point with independent-particle optics (12 atoms, 84 k-points, 1 k-point for the optics, 21 empty bands): 19 s on 4 vCPUs (Intel Xeon).", "Together these used 8.5 vCPU-minutes."]}}